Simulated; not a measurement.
{"formula": "CaSc3Rh4", "space_group": "R-3m", "property": "Bader charges", "method": {"name": "r²SCAN, with Bader's analysis of the density", "program": "our DFT code", "known_error": "In our tests on over 100 crystals, our DFT code's and VASP's mean charges of an element differed by 0.01 e in the median, and by about 0.3 e at most, in perchlorates, where our DFT code's match a calculation with all the electrons."}, "notes": ["Sites are numbered by element in the order of the structure's list, and are given only where an element's atoms differ by 0.05 e or more.", "A Bader charge is not an oxidation state: in a salt it's usually smaller, and in an alloy it also counts how the atoms share the space.", "Our own script averages the atoms' charges, and gives any maximum of the density on a bond between two like atoms of a non-metal or metalloid to those atoms.", "Electrons between the atoms, as in an electride, count as an atom's unless the density has a maximum there."], "values": {"mean_charges_e": {"Ca": 1.24, "Sc": 1.56, "Rh": -1.48}, "charges_of_unlike_sites_e": {"Rh1": -1.45, "Rh2": -1.52}, "mean_basin_volumes_Å3": {"Ca": 11.5, "Sc": 10.4, "Rh": 23.7}}, "structure": {"cell": {"a": 4.587, "c": 22.587}, "sites": [["Ca", "3a", 0, 0, 0], ["Sc", "3b", 0, 0, 0.5], ["Sc", "6c", 0, 0, 0.249], ["Rh", "6c", 0, 0, 0.1288], ["Rh", "6c", 0, 0, 0.3798]], "relaxed_in": "r²SCAN", "starting_structure": "a calculated one from the Alexandria database"}, "ground_state": {"method": "r²SCAN", "program": "our DFT code", "energy_above_hull_meV_per_atom": 34, "magnetic_order": "none"}, "run_times": {"this_property": ["Our DFT code, r²SCAN single point with Bader charges (8 atoms, 864 k-points): 22 s on 4 vCPUs (AMD EPYC)."]}}